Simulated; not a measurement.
{"formula": "MgZn2S3", "space_group": "Imm2", "property": "point defect", "of": {"defect": "S on Zn's site"}, "method": {"name": "r²SCAN supercell at one k-point, searched from several starting structures in PBEsol, corrected for its size, and set against HSE06's band edges", "program": "VASP 6.6.1, with our DFT code for the band edges and the permittivity, and pydefect 0.10.1 for the correction", "known_error": "This sort of defect wasn't checked systematically, but donors' levels deeper than 0.1 eV were 0.4 eV from measured ones on average, and anion vacancies' 0.6 eV; formation energies were 0.5 eV off for Schottky and Frenkel pairs, nearly all in halides, and a like calculation of neutral oxygen vacancies was 0.8 eV off."}, "notes": ["Charges from +4 to −2 were calculated, in a supercell of 48 atoms whose images lie 9.5 Å apart. There, at one mean-value k-point, away from Γ, VASP relaxed 28 defect structures with PBEsol, and then, with r²SCAN, the best at each charge that the defect held. A relaxation stops, often at its first step in the second functional, once it is predicted to gain under 4 meV more in the first or 8 meV in the second, and that gain is counted. One that runs out of steps may have up to 50 meV left. The size correction (after Kumagai and Oba) uses a static permittivity of 7.7 to 7.9 by axis.", "The remaining notes are on the crystal's structure and ground state.", "The gap in r²SCAN is typically 20 to 30% too narrow, by our tests."], "caution": "Some of these results are doubtful; see the notes after them.", "values": {"host_band_gap_eV": 3.69, "stable_charges": [2, 1, 0, -1, -2], "transition_levels": [{"charges": "+2/+1", "above_valence_band_eV": 0.37, "below_conduction_band_eV": 3.32}, {"charges": "+1/0", "above_valence_band_eV": 0.82, "below_conduction_band_eV": 2.87}, {"charges": "0/-1", "above_valence_band_eV": 1.97, "below_conduction_band_eV": 1.72}, {"charges": "-1/-2", "above_valence_band_eV": 2.68, "below_conduction_band_eV": 1.01}], "formation_energy_with_fermi_level_at_valence_band_top_eV": {"+3": 1.44, "+2": 1.15, "+1": 1.52, "0": 2.35, "-1": 4.32, "-2": 7.0}, "formation_energy_with_fermi_level_in_mid_gap_eV": 2.35, "growth_for_these_energies": {"favours_the_defect": "most", "chemical_potentials_from_elements_at_0_K_eV": {"S": 0.0, "Zn": -1.96}, "in_equilibrium_with": ["the phases into which the crystal would decompose, in its place", "elemental S", "solid ZnS from the Materials Project"]}, "opposite_growth": {"chemical_potentials_from_elements_at_0_K_eV": {"S": -1.96, "Zn": 0.0}, "in_equilibrium_with": ["the phases into which the crystal would decompose, in its place", "elemental Zn", "solid ZnS from the Materials Project"], "adds_to_formation_energy_eV": 3.93}, "unpaired_electrons": {"+2": 0, "+1": 1, "0": 0, "-1": 1, "-2": 0}, "capture_of_a_carrier": {"charge_before": -1, "captures": "hole", "zero_phonon_line_eV": 1.97, "relaxation_energy_eV": 0.78, "mean_phonon_energy_meV": 20, "huang_rhys_factor": 39.3, "classical_barrier_to_nonradiative_capture_eV": 0.46, "emission_peak_if_radiative_eV": 1.19, "emission_width_at_300_K_eV": 0.48}}, "structure": {"cell": {"a": 3.869, "b": 11.63, "c": 5.489}, "sites": [["Mg", "2a", 0, 0, 0], ["Zn", "4d", 0, 0.3315, 0.001], ["S", "2b", 0, 0.5, 0.2335], ["S", "4d", 0, 0.1716, 0.2585]], "relaxed_in": "r²SCAN", "starting_structure": "a calculated one from the Alexandria database"}, "ground_state": {"method": "r²SCAN", "program": "our DFT code", "energy_above_hull_meV_per_atom": 21, "magnetic_order": "none"}, "notes_on_the_results": {"notes": ["Aligned by the mean electrostatic potential, HSE06's valence-band top lies 0.46 eV below r²SCAN's, and its conduction-band bottom 0.14 eV above r²SCAN's, whose gap is 3.09 eV with the supercell's settings. Unless it is said below, a deep level stays put while those edges move, so its depth changes by that edge's shift.", "At a charge of +2, it has 4 S at 2.20 to 2.69 Å, where Zn had 4 S at 2.34 Å. At a charge of +1, with one unpaired electron and 71% of the atoms' spin on two S, it has 3 S at 2.26 to 2.39 Å, where Zn had 4 S at 2.34 Å (of which 1 S is now 2.95 Å away), and lies 0.5 Å off the site. At a charge of 0, it has 3 S at 2.31 to 2.44 Å, where Zn had 4 S at 2.34 Å (of which 1 S is now 3.22 Å away), and lies 0.9 Å off the site. At a charge of −1, with one unpaired electron and 51% of the atoms' spin on one S, it has 1 S at 2.08 Å, where Zn had 4 S at 2.34 Å (of which 3 S are now 2.84 to 3.36 Å away), and lies 1.2 Å off the site. At a charge of −2, it has 1 S at 2.13 Å and 1 Mg at 2.44 Å, where Zn had 4 S at 2.34 Å (of which 3 S are now 2.75 to 3.46 Å away), and lies 1.5 Å off the site, and one S atom has moved 0.9 Å away from the defect's site.", "These energies put the crystal 21 meV per atom above its competing phases of other formulas, which is within the functional's error, so it is taken as level with them, which narrows the chemical potentials' range or fixes them.", "At a charge of −1 the defect can capture a hole from the valence-band top, which frees 1.97 eV. The atoms then move, by 5.6 amu^½ Å in mass-weighted distance, and give 0.78 eV to phonons, so the emission peaks at 1.19 eV. Of that relaxation, 0.15 eV is the correction for the cell's size, mostly for the ions' polarisation beyond it. The motion and its forces are only those within the cell. By the forces that set off that motion, the phonons' mean energy is 20 meV, and so the Huang–Rhys factor is 39. That makes the band 0.29 eV wide at half its height in the cold, and 0.48 eV at 300 K. The two states' parabolas cross 0.46 eV up, which is the classical barrier to capture without light. Any error in HSE06's gap passes into these energies. Stiff modes rule the phonons' mean energy, so the Huang–Rhys factor is a lower bound. In our tests in GaN, this method's emission peaks were 0.15 to 0.9 eV too low.", "With the Fermi level at the valence-band top, the formation energy is 2.60 eV at a charge of +4. By these runs that charge is never stable, and in a larger cell the defect may not keep it.", "With the Fermi level less than 0.19 eV below the conduction-band bottom its energy is below zero, so it would form until it had pushed the Fermi level back.", "At a charge of +3, where it isn't stable, the last carriers may be the band's own, which only so small a cell holds near the defect. The size correction reaches 2.3 eV, so the energy at a charge of +3 is less sure. The level (+2/+1) lies inside r²SCAN's own valence band, and would leave the gap if it moved with that edge to HSE06's. Only the nearest neighbours are listed, so longer bonds may be left out. HSE06 often makes so wide a gap too narrow, by a few tenths of an eV or, in the widest, by over 2 eV, so levels may lie further from one edge or both than is given, and one just inside the true gap may be missed. The edges' error also passes into the formation energies of charged states, and of those with a shallow or localised carrier.", "Another form of this crystal is 4 meV per atom lower, so this one may be unstable to a distortion that this supercell can't hold."]}, "run_times": {"this_property": ["Our DFT code, r²SCAN single point (6 atoms, 72 k-points): 8 s on 4 vCPUs (AMD EPYC).", "Our DFT code, HSE06 single point (6 atoms, 48 k-points): 18 s on 16 vCPUs (AMD EPYC).", "Our DFT code, r²SCAN single point with band energies (6 atoms, 144 k-points, bands at 4 k-points): 8 s on 4 vCPUs (AMD EPYC).", "Our DFT code, r²SCAN DFPT Γ-point phonons, permittivity and Born charges with their ground state (6 atoms, 72 k-points, further k-points of its own for the field's response): 30 s on 4 vCPUs (AMD EPYC).", "pydefect, finite-size charge corrections, 29 runs: 2 to 3 s each on 4 vCPUs, summing to 59 s.", "Its runs, timed or not, include those on the perfect crystal, and any on an element, but not those behind its hull of competing phases."]}}